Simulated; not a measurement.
{"formula": "La3CuAu2", "space_group": "Cmmm", "property": "relaxed structure and formation energy", "method": {"name": "r²SCAN", "program": "our DFT code", "known_error": "On alloys and other crystals with few anions or none in our tests, it missed measured formation enthalpies by 0.05 eV per atom and volumes by 1.5% on average. Its competing phases and elements may have used any of our builds. Put on one zero, their energies agreed within 0.13 meV per atom in nine of ten, but about one magnetic run in fifty ended in another state."}, "notes": ["A learned potential took the relaxation's first steps, and DFT finished it. No distortion of lower symmetry was looked for, except any that an order of spins or orbitals brings, so the crystal may be unstable against one.", "The values with spin–orbit coupling rest on a further run, with no atom moved. All the others leave it out. In our tests on six compounds, our DFT code and VASP differed by 0.01 eV per atom on average in the coupling's effect on the formation energy.", "The hull is built from a list of measured and predicted phases of these elements, in the same method. Most of those were relaxed by a learned potential and then loosely by DFT, which in a few left the potential's cell as it was.", "In our tests the cohesive energies of 22 transition metals missed by 0.4 eV per atom on average, and a compound carries its elements' errors in proportion.", "The states at the Fermi level are averaged over about 0.1 eV.", "A label such as La1 counts that element's sites, in the structure's order.", "The formation energy is relative to double hcp La, fcc Cu and fcc Au.", "Our list of phases has no other structure of this formula, so none was compared."], "values": {"formation_energy_eV_per_atom": -0.591, "energy_above_hull_meV_per_atom": 66, "cohesive_energy_eV_per_atom": 4.35, "band_gap_eV": 0.0, "states_at_fermi_level_per_eV_per_atom": 0.75, "unenhanced_sommerfeld_coefficient_mJ_per_K2_per_mol_of_atoms": 1.76, "density_g_per_cm3": 9.27, "volume_Å3_per_atom": 26.1, "magnetic_order": "none", "formation_energy_with_spin_orbit_eV_per_atom": -0.605, "band_gap_with_spin_orbit_eV": 0.0, "states_at_fermi_level_with_spin_orbit_per_eV_per_atom": 0.73, "dimensions_of_bonding": 3, "is_polar": false, "nearest_neighbours_Å": {"La–Cu": 3.19, "La–Au": 3.22}, "neighbours": {"La1": "4 Au at 3.22 Å, 4 Cu at 3.24 Å and 6 La (4 at 3.70 and 2 at 3.75 Å)", "La2": "2 Cu at 3.19 Å, 6 Au (4 at 3.24 and 2 at 3.29 Å) and 6 La (2 at 3.70, 2 at 3.75 and 2 at 3.80 Å)", "Cu": "8 La (4 at 3.19 and 4 at 3.24 Å)", "Au": "8 La (2 at 3.22, 4 at 3.24 and 2 at 3.29 Å)"}, "shortest_distances_of_other_pairs_Å": {"Cu–Au": 3.72, "Cu–Cu": 3.75, "Au–Au": 3.75}, "lowest_mixture_of_other_formulas": [{"formula": "LaAu", "space_group": "Cmcm", "share_of_atoms": 0.5, "formation_energy_eV_per_atom": -0.9, "structure_is_from": "the Materials Project"}, {"formula": "La2Au", "space_group": "Pnma", "share_of_atoms": 0.25, "formation_energy_eV_per_atom": -0.632, "structure_is_from": "the Materials Project"}, {"formula": "LaCu2", "space_group": "P6/mmm", "share_of_atoms": 0.25, "formation_energy_eV_per_atom": -0.195, "structure_is_from": "the Materials Project"}], "energy_above_that_mixture_meV_per_atom": 66}, "structure": {"cell": {"a": 5.285, "b": 15.81, "c": 3.749}, "sites": [["La", "2a", 0, 0, 0], ["La", "4i", 0, 0.3366, 0], ["Cu", "2c", 0.5, 0, 0.5], ["Au", "4j", 0, 0.1653, 0.5]], "relaxed_in": "r²SCAN", "before_relaxation": {"source": "a calculated one from the Alexandria database", "space_group": "Cmmm", "cell": {"a": 5.326, "b": 15.945, "c": 3.731}, "sites": [["La", "2a", 0, 0, 0], ["La", "4i", 0, 0.3362, 0], ["Cu", "2c", 0.5, 0, 0.5], ["Au", "4j", 0, 0.1649, 0.5]]}}, "notes_on_the_results": {"notes": ["No lower state came from starting with parallel or opposed spins."]}, "run_times": {"relaxation_and_ground_state": ["The learned potential PET-MAD, first guess at the structure, which DFT may not use (6 atoms): 8 s on 4 vCPUs (AMD EPYC).", "Our DFT code, r²SCAN single point, 12 runs: from 7 s (6 atoms, 240 k-points, light settings) to 35 s (12 atoms, 120 k-points, spin-polarised, light settings) on 4 vCPUs (AMD EPYC), summing to 3.9 min.", "Our DFT code, r²SCAN relaxation (6 atoms, 240 k-points, 5 steps): 22 s on 4 vCPUs (AMD EPYC).", "Our DFT code, r²SCAN relaxation (6 atoms, 560 k-points, 4 steps): 13 s on 16 vCPUs (AMD EPYC).", "Our DFT code, r²SCAN single point with band energies (6 atoms, 288 k-points, bands at 236 k-points): 10 s on 16 vCPUs (AMD EPYC).", "Our DFT code, r²SCAN single point with density of states (6 atoms, 140 k-points, 1,120-point k-mesh for the density of states): 15 s on 4 vCPUs (AMD EPYC).", "Our DFT code, r²SCAN+SOC single point with density of states (6 atoms, 140 k-points, 1,120-point k-mesh for the density of states): 26 s on 16 vCPUs (AMD EPYC).", "Together these used 32 vCPU-minutes."]}}